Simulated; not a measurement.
{"formula": "ZnSnF6", "space_group": "R-3", "property": "effective masses", "method": {"name": "r²SCAN without spin–orbit coupling or phonons, as the bare bands' conductivity masses, averaged over each edge's carriers at 300 K", "program": "The DFT code and BoltzTraP2 26.3.1"}, "notes": ["A carrier's mass is the harmonic mean over directions.", "The distance to the next band is the least at one k-point, among the states within 0.1 eV of the edge.", "The remaining notes are on the crystal's structure and ground state.", "The gap of a halide in r²SCAN is typically 25 to 35% too narrow, by our tests."], "caution": "Some of these results are doubtful; see the notes after them.", "values": {"electron_mass_mₑ": 0.55, "electron_masses_by_direction_mₑ": {"in the ab plane": 0.57, "along c": 0.51}, "electron_density_of_states_mass_mₑ": 0.54, "effective_density_of_conduction_states_at_300_K_per_cm3": 1e+19, "conduction_bottom_at": "Γ", "distance_to_the_next_conduction_band_eV": "over 5", "hole_mass_mₑ": 3.4, "hole_masses_by_direction_mₑ": {"in the ab plane": 4.1, "along c": 2.5}, "hole_density_of_states_mass_mₑ": 14, "effective_density_of_valence_states_at_300_K_per_cm3": 1.3e+21, "valence_top_at": "Γ", "distance_to_the_next_valence_band_eV": 0.0}, "structure": {"cell": {"a": 5.139, "c": 13.935}, "sites": [["Zn", "3a", 0, 0, 0], ["Sn", "3b", 0, 0, 0.5], ["F", "18f", 0.0038, 0.3733, 0.2488]], "relaxed_in": "r²SCAN", "starting_structure": "a calculated one from the Materials Project"}, "ground_state": {"method": "r²SCAN", "program": "dft", "energy_above_hull_meV_per_atom": 0, "magnetic_order": "none"}, "notes_on_the_results": {"notes": ["Electrons, whose edge lies at Γ: 0.57 mₑ in the ab plane and 0.51 along c, with a harmonic mean of 0.55. Their density-of-states mass, with all bands and valleys, is 0.54 mₑ. At the edge's own wavevector, the next band lies 6.26 eV higher. Among the states within 0.1 eV of the edge, that vertical distance falls to about 5.87 eV.", "Two bands meet at the valence top."], "on_the_method": {"known_error": "We have no test on bands as narrow as its holes', whose masses depend strongly on the functional, and whose real carriers often hop as small polarons, while in our tests the electrons' masses of 12 semiconductors were 8% off HSE06's."}}, "run_times": {"this_property": ["r²SCAN single point with band energies, 3 runs (8 atoms, 98 k-points): from 4 s (bands at 1 k-point) to 13 s (bands at 260 k-points) on 4 vCPUs (AMD EPYC), summing to 23 s.", "r²SCAN single point with band energies, 3 runs (8 atoms, 98 k-points): from 3 s (bands at 297 k-points) to 6 s (bands at 320 k-points) on 16 vCPUs, summing to 15 s.", "BoltzTraP2, band interpolation and Boltzmann transport (8 atoms, 3 bands, 603 irreducible k-points): 7 s on 4 vCPUs (AMD EPYC).", "Together these used 6.0 vCPU-minutes."]}}